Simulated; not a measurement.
{"formula": "Y6Ru2Ga", "space_group": "Immm", "property": "electric field gradients and quadrupole couplings", "method": {"name": "r²SCAN", "program": "dft", "known_error": "In our tests on 74 crystals, 83 quadrupole couplings of various elements lay typically 10% from the measured ones, and within 25% four times in five, though small ones can be far off."}, "notes": ["The gradients are for atoms at rest. Vzz is the tensor's principal value of largest size. A coupling is the size of eQVzz/h, for the isotope's tabulated quadrupole moment Q (Stone, IAEA, INDC(NDS)-0833, 2021). A site's number counts its element's sites in the structure's order."], "caution": "Some of these results are doubtful; see the notes after them.", "values": {"sites": {"Y1": {"Vzz_1e21_V_per_m2": 6.63, "asymmetry": 0.44}, "Y2": {"Vzz_1e21_V_per_m2": -0.87, "asymmetry": 0.67}, "Y3": {"Vzz_1e21_V_per_m2": -7.21, "asymmetry": 0.06}, "Ru1": {"Vzz_1e21_V_per_m2": 7.87, "asymmetry": 0.81, "isotope": "101Ru", "quadrupole_coupling_size_MHz": 87.5, "highest_NQR_line_MHz": 23.9}, "Ru2": {"Vzz_1e21_V_per_m2": -3.7, "asymmetry": 0.05, "isotope": "101Ru", "quadrupole_coupling_size_MHz": 41.2, "highest_NQR_line_MHz": 12.3}, "Ga1": {"Vzz_1e21_V_per_m2": -4.34, "asymmetry": 0.07, "Vzz_axis": "along c", "isotope": "69Ga", "quadrupole_coupling_size_MHz": 17.9, "highest_NQR_line_MHz": 8.98}, "Ga2": {"Vzz_1e21_V_per_m2": -1.84, "asymmetry": 0.84, "Vzz_axis": "along a", "isotope": "69Ga", "quadrupole_coupling_size_MHz": 7.61, "highest_NQR_line_MHz": 4.22}}}, "structure": {"cell": {"a": 9.335, "b": 9.531, "c": 10.251}, "sites": [["Y", "8l", 0, 0.3044, 0.2425], ["Y", "8m", 0.1858, 0, 0.1703], ["Y", "8n", 0.2784, 0.3211, 0], ["Ru", "4g", 0, 0.1762, 0], ["Ru", "4i", 0, 0, 0.3758], ["Ga", "2b", 0, 0.5, 0.5], ["Ga", "2d", 0.5, 0, 0.5]], "relaxed_in": "r²SCAN", "starting_structure": "a calculated one from the Alexandria database"}, "ground_state": {"method": "r²SCAN", "program": "dft", "energy_above_hull_meV_per_atom": 35, "magnetic_order": "none"}, "notes_on_the_results": {"notes": ["By Löwdin's projections, Ga1's p orbital along the axis of Vzz holds 0.99 electrons, and the two across it 0.90 each on average; Ga2's p orbital along the axis of Vzz holds 0.92 electrons, and the two across it 0.86 each on average. These counts move charge from anions to cations, so they compare only between sites with like neighbours, and to about 0.03 electron. In our tests an imbalance of under 0.2 electron followed the gradient poorly.", "At Y1, Y2, Y3, Ru1 and Ru2, a coarser mesh of k-points may change the gradient by up to a quarter, or by 0.04 × 10²¹ V/m² where it is small.", "Where the asymmetry is near 1, Vzz's sign and axis say little."]}, "run_times": {"this_property": ["r²SCAN single point with electric field gradients, 2 runs (18 atoms): 21 s (500 k-points) and 28 s (192 k-points) on 16 vCPUs.", "r²SCAN single point (18 atoms, 192 k-points): 42 s on 16 vCPUs (Intel Xeon).", "Together these used 24 vCPU-minutes."]}}